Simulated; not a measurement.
{"formula": "Cs2Sb", "space_group": "Pnma", "property": "relaxed structure and ground state", "method": {"name": "r²SCAN", "program": "ABINIT 10.8.3", "in_general": "The crystal is relaxed with density functional theory in ABINIT, a plane-wave PAW code, using r²SCAN, a meta-GGA functional, with spin. DFT starts from a learned potential's guess (PET-MAD or PET-OMat) where that lies near the starting structure, and from the starting structure too where the guess goes far. A few collinear magnetic orders are tried wherever a moment survives, and the relaxation keeps the starting symmetry unless such an order lowers it. All this is at 0 K, for perfectly ordered crystals, without zero-point energy, spin–orbit coupling, a Hubbard U or long-range dispersion forces. ABINIT's PAW files are the JTH set, which was made with PBE."}, "values": {"volume_Å3_per_atom": 49.91, "density_g_per_cm3": 4.3, "formation_energy_eV_per_atom": -0.578, "band_gap_eV": 0.5, "least_direct_gap_eV": 0.55, "magnetic_order": "none"}, "structure": {"cell": {"a": 16.452, "b": 6.465, "c": 11.262}, "sites": [["Cs", "4c", 0.0131, 0.25, 0.1613], ["Cs", "4c", 0.211, 0.25, 0.8996], ["Cs", "4c", 0.259, 0.25, 0.2331], ["Cs", "4c", 0.4432, 0.25, 0.9095], ["Sb", "4c", 0.1662, 0.25, 0.5562], ["Sb", "4c", 0.3434, 0.25, 0.5843]], "relaxed_in": "r²SCAN", "starting_structure": "a measured one from the Crystallography Open Database", "before_relaxation": {"space_group": "Pnma", "cell": {"a": 15.985, "b": 6.319, "c": 10.995}, "sites": [["Cs", "4c", 0.0065, 0.25, 0.1743], ["Cs", "4c", 0.2044, 0.25, 0.9059], ["Cs", "4c", 0.2561, 0.25, 0.2398], ["Cs", "4c", 0.4393, 0.25, 0.9136], ["Sb", "4c", 0.1618, 0.25, 0.5629], ["Sb", "4c", 0.3436, 0.25, 0.5916]]}}, "measured": ["Measured at an unlisted temperature: a = 15.985 Å, b = 6.319 Å and c = 10.995 Å (Hirschle and Röhr, Zeitschrift für anorganische und allgemeine Chemie 626, 1992, 2000; COD 1526333). The relaxed volume is 7.9% larger. In the measured cell, the relaxed fractional coordinates put every atom within 0.18 Å of its measured place."], "notes_on_the_results": {"notes": ["Relaxed Cs₂Sb: space group Pnma, 24 atoms in the primitive cell, 49.91 Å³ per atom, 4.30 g/cm³", "Neighbours: Cs1 has 3 Sb (1 at 3.93 and 2 at 4.10 Å) and 10 Cs at 4.13 to 4.97 Å. Cs2 has 7 Cs (4 at 3.77 to 3.84, 1 at 4.39 and 2 at 4.95 Å) and 6 Sb at 3.94 to 4.20 Å. Cs3 has 6 Cs at 3.77 to 4.74 Å and 6 Sb at 3.95 to 4.19 Å. Cs4 has 4 Sb (1 at 3.69, 1 at 4.01 and 2 at 4.05 Å) and 9 Cs at 3.82 to 5.05 Å. Sb1 has 1 Sb at 2.93 Å and 9 Cs at 3.69 to 4.20 Å. Sb2 has 1 Sb at 2.93 Å and 10 Cs at 3.93 to 4.19 Å.", "DFT ends in this structure both from the starting structure and from a learned potential's guess.", "Formation energy: −0.578 eV per atom, from bcc Cs (space group Im-3m) and rhombohedral Sb (space group R-3m).", "Magnetism: no moments survive from a start with parallel spins.", "Band gap (r²SCAN): 0.50 eV, indirect, from a point near k = (0.34, 0.26, 0) to Γ. At their nearest, the two edges' k-points lie 0.29 Å⁻¹ apart. The least direct gap is 0.55 eV, at Γ. Here k is in the reciprocal axes of the conventional cell."]}, "run_times": {"this_calculation": ["ABINIT, r²SCAN single point, 2 runs (24 atoms, 6 k-points, spin-polarised, light settings): 14 to 21 min each on 16 vCPUs.", "The learned potential PET-OMat, finite-difference Hessian to precondition DFT's relaxation, 3 runs (24 atoms): 11 to 13 s each on 4 vCPUs (AMD EPYC), summing to 37 s.", "ABINIT, r²SCAN relaxation, 3 runs (24 atoms): from 28 min (6 k-points, 4 steps) to 83 min (8 k-points, 4 steps) on 16 vCPUs, summing to 2.8 h.", "ABINIT, r²SCAN single point with band energies (24 atoms, 24 k-points, bands at 99 k-points): 64 min on 16 vCPUs (Intel Xeon).", "Together these used 71 vCPU-hours."]}}